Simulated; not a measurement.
{"material": "amorphous SiO₂/largely crystalline HfO₂ with an oxide layer of 50% Ge and 50% Lu", "family": "dipole layers between amorphous silica and largely crystalline hafnia", "design": {"dopant": "Ge", "codopant": "Lu", "share": 50}, "added_cations_1e14_per_cm2": {"Ge": 3.63, "Lu": 3.63}, "method": "Learned potentials made this structure. NEP89 quenched the two films, and PET-MAD relaxed them, and then, with every mass set to 25 u, melted the middle of the stack at 5000 K, held it at 3200 K for 4.5 ps, cooled it to 1400 K in 9 ps and then to 100 K, and relaxed it. r²SCAN at 500 eV (PAW, Γ point, dipole correction) then relaxed it for up to 12 steps, towards 0.12 eV/Å. Atoms tagged 0 stayed where the potentials put them, and those tagged 2 moved as one body. The undoped stacks' and crystalline oxides' values were calculated beforehand in the DFT code, with the same PAW files. A threshold shift is the vacuum step of a blank, which is the same stack with a layer of HfO₂, less this stack's.", "check_against_measurements": "This method missed its check: for six elements, differences between mean shifts were 0.32 V off, where 0.25 was allowed and predicting no change gives 0.44. That supports a large change's direction, and not its size. The other quantities are unchecked. No measured shift was compared for Ge. No measured shift was compared for Lu.", "limits": "There is no silicon channel, gate metal or fixed charge, and the layer was put at the interface by hand. The potentials have no explicit long-range electrostatics. PET-MAD's energies favour large dipoles more than r²SCAN's do, so it probably exaggerates differences between layers. The slab's free faces can set its gap. The melt's height is fixed by an assumed volume for each oxide, which the added thickness mostly repeats.", "note": "This is one small glass. Its step scatters from glass to glass by 0.6 to 1.2 V, depending on the layer, so only the mean of many is a prediction. A state's shares are as the DFT code divides it among the atoms, and another division would give other shares.", "zero_of_the_shifts": "The blank only adds HfO₂ to HfO₂, which should shift nothing, yet its vacuum step lies 0.26 ± 0.05 V from that of the stack with no layer, for an unknown cause. So the zero of these shifts is unsure by about that much, and those from the blank were mostly more negative than the measured ones. This layer's mean shift is negative from the blank and positive from the stack with no layer, so the calculation doesn't show which way it moves a threshold.", "threshold_shift_of_all_cells_V": {"mean": -0.124, "standard_error": 0.075, "cells": 124, "mean_from_the_stack_with_no_layer": 0.142}, "r2SCAN": {"vacuum_step_hafnia_less_silica_eV": -0.824, "slab_gap_eV": 4.103, "highest_filled_state_shares": {"O": 0.95, "Si": 0.0, "Hf": 0.04, "Lu": 0.0, "Ge": 0.0}, "lowest_empty_state_shares": {"O": 0.6, "Si": 0.03, "Hf": 0.16, "Lu": 0.06, "Ge": 0.15}, "threshold_shift_V": -0.093, "largest_force_left_eV_per_angstrom": 0.069, "dopants": {"Ge": {"effective_coordination_number": 4.27, "oxygen_bond_angstrom": 1.782, "share_of_its_oxygens_on_Si": 0.2, "share_of_its_oxygens_on_Hf": 0.53}, "Lu": {"effective_coordination_number": 4.78, "oxygen_bond_angstrom": 2.193, "share_of_its_oxygens_on_Si": 0.35, "share_of_its_oxygens_on_Hf": 0.55}}, "Si_O_Si_bridges": 44, "oxygens_on_one_Si": 8, "O_O_bonds": 0}, "structure_from_the_learned_potentials": {"cell_angstrom": [10.5, 10.5, 30.0], "elements": "O O O O O O O O O O Si O O Si O Si O Si Si Si O O Si O Si Si O O O O O O O O O Si Si Si Si O O O O Si Si Si Si O O O O O O Si O Si Si Si O Si Si O O O Si O O O O O O O O O Hf O O Hf O O O O Hf Hf O Hf Hf O O O O O O O Hf Hf Hf O O O Hf O O O O Hf O O O O O Hf Hf O O O O Hf O O O Hf Hf O O Hf Hf O O O Hf O Hf O O Hf Hf O Hf O Hf O O O O O O Lu Ge O O Ge Lu Lu O Ge Ge O O Lu O O O O O O", "tags": "1111110101100110011011001100011111101000000011001010110101000101010000002122121222221111211211111221122111122212122222112121221122222111112122111111111111111111111111", "positions_angstrom": [[1.678, 4.2, 12.788], [3.313, 6.992, 13.015], [9.522, 10.31, 11.258], [1.485, 0.375, 10.202], [10.178, 4.484, 11.04], [8.479, 2.535, 15.572], [4.453, 9.65, 7.208], [9.713, 0.795, 13.772], [8.537, 1.467, 6.76], [8.97, 6.664, 11.601], [4.064, 5.95, 12.022], [7.376, 3.233, 5.447], [0.946, 4.693, 7.448], [3.069, 3.336, 12.662], [5.735, 0.038, 11.014], [6.876, 3.673, 9.37], [5.668, 2.308, 6.972], [5.864, 10.433, 12.631], [1.737, 1.933, 10.585], [7.638, 4.477, 6.488], [7.58, 4.681, 10.424], [6.958, 2.119, 9.88], [7.037, 1.801, 6.232], [3.736, 7.984, 9.267], [9.627, 2.308, 14.514], [10.457, 10.307, 9.946], [4.227, 7.091, 6.86], [0.634, 2.072, 7.04], [2.06, 8.692, 7.342], [9.603, 8.713, 13.243], [4.231, 4.485, 12.703], [3.447, 5.735, 10.498], [7.43, 10.149, 12.979], [0.604, 2.152, 11.752], [0.029, 6.437, 13.906], [10.15, 5.696, 7.472], [9.224, 7.092, 13.201], [1.544, 3.213, 7.778], [5.978, 0.838, 9.619], [6.539, 0.26, 5.855], [0.088, 8.867, 9.174], [5.784, 6.479, 8.837], [7.687, 3.846, 7.986], [4.573, 2.698, 8.097], [3.494, 8.542, 13.507], [4.603, 6.768, 9.901], [0.469, 8.68, 7.592], [9.09, 5.178, 6.347], [5.319, 6.841, 11.393], [5.279, 3.87, 9.012], [4.995, 9.167, 13.262], [10.352, 9.984, 6.816], [3.112, 2.431, 11.297], [9.03, 10.124, 12.782], [9.738, 0.863, 8.947], [0.23, 3.662, 12.27], [5.798, 6.813, 7.23], [9.026, 5.47, 10.499], [4.536, 1.378, 9.053], [9.944, 0.983, 7.346], [3.575, 8.362, 7.678], [7.89, 6.952, 14.08], [6.461, 5.6, 6.401], [3.092, 2.251, 13.857], [6.073, 9.755, 7.071], [2.359, 9.549, 13.057], [9.519, 5.755, 8.965], [6.605, 8.215, 6.919], [3.15, 3.108, 7.437], [6.627, 10.364, 8.487], [1.504, 2.949, 9.365], [10.481, 7.232, 7.075], [4.66, 1.149, 22.736], [10.007, 4.945, 16.804], [1.158, 7.87, 24.126], [1.155, 9.124, 22.543], [1.09, 4.558, 18.812], [6.406, 5.285, 23.025], [6.04, 1.377, 15.953], [1.16, 6.398, 22.738], [6.406, 3.91, 24.496], [8.154, 9.126, 22.543], [9.907, 5.287, 23.026], [4.659, 2.618, 24.127], [4.34, 7.158, 19.364], [8.303, 4.006, 20.471], [1.238, 3.612, 16.87], [6.584, 5.015, 20.768], [8.157, 6.401, 22.735], [6.378, 10.166, 21.014], [9.915, 2.562, 20.667], [1.16, 3.872, 22.546], [1.451, 7.22, 19.149], [5.044, 10.121, 18.821], [1.231, 3.552, 20.57], [9.523, 1.236, 19.229], [8.522, 3.676, 17.221], [2.909, 1.47, 24.553], [2.907, 3.911, 24.504], [8.342, 9.678, 16.439], [8.084, 9.092, 20.462], [9.902, 1.472, 24.553], [2.909, 6.722, 24.554], [5.113, 1.965, 18.294], [8.337, 5.257, 18.824], [2.865, 5.815, 18.932], [9.569, 3.454, 13.371], [6.407, 9.162, 24.501], [8.158, 1.154, 22.727], [4.657, 6.4, 22.734], [3.006, 9.899, 20.538], [9.905, 0.036, 23.026], [3.317, 0.959, 18.829], [6.406, 6.719, 24.552], [9.907, 6.722, 24.552], [4.663, 9.125, 22.541], [4.654, 3.873, 22.545], [2.907, 0.036, 23.026], [5.52, 9.282, 16.399], [9.98, 5.144, 20.839], [1.156, 1.148, 22.743], [4.86, 8.913, 20.413], [4.659, 7.87, 24.125], [9.827, 10.345, 20.861], [2.908, 9.163, 24.494], [8.157, 2.62, 24.122], [6.428, 0.304, 17.546], [4.53, 4.745, 18.363], [8.157, 3.878, 22.54], [6.412, 1.469, 24.55], [8.156, 7.87, 24.127], [9.906, 3.913, 24.497], [6.41, 0.033, 23.025], [2.695, 5.054, 20.788], [7.946, 2.612, 18.96], [10.15, 6.247, 18.694], [6.192, 6.069, 18.949], [4.336, 3.329, 15.718], [1.157, 2.621, 24.13], [2.275, 1.955, 20.183], [2.908, 5.283, 23.03], [9.902, 9.163, 24.498], [6.64, 7.746, 20.114], [2.771, 9.759, 17.698], [0.725, 9.452, 15.612], [7.942, 10.457, 18.912], [2.532, 2.295, 17.543], [7.188, 8.0, 15.706], [5.1, 3.439, 17.289], [10.218, 2.47, 17.783], [3.51, 0.419, 15.379], [3.773, 9.447, 16.342], [1.56, 0.507, 14.325], [0.982, 9.018, 20.203], [0.128, 10.156, 18.358], [4.646, 1.768, 14.87], [10.034, 9.358, 16.896], [3.245, 8.198, 15.177], [2.161, 5.519, 16.758], [1.137, 7.026, 15.53], [6.624, 4.235, 17.109], [6.813, 6.966, 17.371], [0.621, 2.402, 15.193], [9.525, 7.821, 19.834], [10.113, 7.569, 17.05], [5.434, 1.32, 13.333]]}, "structure_after_r2SCAN": {"cell_angstrom": [10.5, 10.5, 30.0], "elements": "O O O O O O O O O O Si O O Si O Si O Si Si Si O O Si O Si Si O O O O O O O O O Si Si Si Si O O O O Si Si Si Si O O O O O O Si O Si Si Si O Si Si O O O Si O O O O O O O O O Hf O O Hf O O O O Hf Hf O Hf Hf O O O O O O O Hf Hf Hf O O O Hf O O O O Hf O O O O O Hf Hf O O O O Hf O O O Hf Hf O O Hf Hf O O O Hf O Hf O O Hf Hf O Hf O Hf O O O O O O Lu Ge O O Ge Lu Lu O Ge Ge O O Lu O O O O O O", "tags": "1111110101100110011011001100011111101000000011001010110101000101010000002122121222221111211211111221122111122212122222112121221122222111112122111111111111111111111111", "positions_angstrom": [[1.668, 4.054, 12.828], [3.264, 6.846, 12.951], [9.527, 10.216, 11.213], [1.508, 0.339, 10.144], [10.211, 4.466, 11.034], [8.305, 2.267, 15.346], [4.453, 9.65, 7.208], [9.732, 0.613, 13.676], [8.537, 1.467, 6.76], [8.921, 6.596, 11.616], [4.031, 5.816, 11.958], [7.376, 3.233, 5.447], [0.946, 4.693, 7.448], [3.06, 3.196, 12.661], [5.727, 0.063, 11.023], [6.876, 3.673, 9.37], [5.668, 2.308, 6.972], [5.9, 10.321, 12.62], [1.742, 1.891, 10.544], [7.638, 4.477, 6.488], [7.593, 4.652, 10.426], [6.96, 2.116, 9.865], [7.037, 1.801, 6.232], [3.736, 7.984, 9.267], [9.543, 2.113, 14.38], [10.467, 10.296, 9.926], [4.227, 7.091, 6.86], [0.634, 2.072, 7.04], [2.06, 8.692, 7.342], [9.668, 8.564, 13.185], [4.211, 4.361, 12.657], [3.422, 5.669, 10.423], [7.455, 9.964, 12.886], [0.584, 2.092, 11.675], [0.014, 6.234, 13.838], [10.15, 5.696, 7.472], [9.214, 6.973, 13.216], [1.544, 3.213, 7.778], [5.978, 0.838, 9.619], [6.539, 0.26, 5.855], [0.088, 8.867, 9.174], [5.784, 6.479, 8.837], [7.687, 3.846, 7.986], [4.573, 2.698, 8.097], [3.545, 8.387, 13.445], [4.581, 6.737, 9.884], [0.469, 8.68, 7.592], [9.09, 5.178, 6.347], [5.29, 6.729, 11.378], [5.279, 3.87, 9.012], [5.009, 9.04, 13.14], [10.352, 9.984, 6.816], [3.116, 2.359, 11.259], [9.048, 9.946, 12.721], [9.738, 0.863, 8.947], [0.217, 3.58, 12.244], [5.798, 6.813, 7.23], [9.038, 5.433, 10.499], [4.536, 1.378, 9.053], [9.944, 0.983, 7.346], [3.575, 8.362, 7.678], [7.913, 6.889, 14.151], [6.461, 5.6, 6.401], [3.109, 2.031, 13.779], [6.073, 9.755, 7.071], [2.376, 9.372, 13.039], [9.519, 5.755, 8.965], [6.605, 8.215, 6.919], [3.15, 3.108, 7.437], [6.627, 10.364, 8.487], [1.504, 2.949, 9.365], [10.481, 7.232, 7.075], [4.431, 0.524, 22.706], [9.749, 4.486, 16.684], [0.929, 7.245, 24.096], [0.926, 8.499, 22.512], [0.829, 4.137, 18.757], [6.178, 4.66, 22.995], [5.839, 1.398, 16.305], [0.931, 5.774, 22.708], [6.177, 3.286, 24.466], [7.925, 8.501, 22.513], [9.678, 4.662, 22.995], [4.431, 1.993, 24.097], [4.11, 6.736, 19.322], [8.045, 3.411, 20.409], [1.03, 3.256, 16.828], [6.356, 4.462, 20.66], [7.928, 5.776, 22.705], [6.205, 9.649, 20.971], [9.558, 1.974, 20.575], [0.932, 3.248, 22.516], [1.222, 6.744, 19.109], [4.784, 9.858, 18.945], [0.856, 3.09, 20.516], [9.39, 0.648, 19.126], [8.306, 3.187, 17.117], [2.68, 0.846, 24.523], [2.678, 3.287, 24.474], [8.64, 9.46, 16.282], [7.872, 8.5, 20.414], [9.674, 0.847, 24.523], [2.681, 6.097, 24.523], [4.696, 1.744, 18.527], [8.305, 4.618, 18.807], [2.649, 5.362, 18.963], [9.523, 3.308, 13.289], [6.178, 8.537, 24.471], [7.929, 0.529, 22.697], [4.429, 5.776, 22.704], [2.752, 9.403, 20.588], [9.676, -0.589, 22.996], [2.952, 0.539, 18.756], [6.177, 6.095, 24.522], [9.679, 6.097, 24.521], [4.435, 8.5, 22.51], [4.426, 3.248, 22.514], [2.678, -0.589, 22.995], [5.647, 9.204, 16.53], [9.728, 4.48, 20.906], [0.928, 0.524, 22.712], [4.626, 8.455, 20.392], [4.43, 7.245, 24.095], [9.599, 9.763, 20.819], [2.679, 8.538, 24.464], [7.929, 1.995, 24.092], [6.217, 0.309, 17.988], [4.285, 4.42, 18.265], [7.929, 3.253, 22.51], [6.183, 0.844, 24.52], [7.928, 7.246, 24.096], [9.677, 3.289, 24.467], [6.181, -0.592, 22.995], [2.453, 4.458, 20.748], [7.593, 1.877, 18.771], [9.96, 5.834, 18.424], [6.014, 5.602, 18.904], [4.181, 3.149, 15.699], [0.929, 1.997, 24.1], [1.606, 1.354, 19.952], [2.68, 4.659, 23.0], [9.674, 8.538, 24.468], [6.368, 7.204, 20.197], [2.76, 9.353, 17.559], [0.93, 9.115, 15.525], [7.812, 9.816, 18.828], [2.298, 1.852, 17.388], [7.317, 7.842, 15.911], [4.918, 3.051, 17.292], [9.96, 2.026, 17.714], [3.562, 0.181, 15.329], [3.912, 9.22, 16.292], [1.572, 0.306, 14.315], [0.779, 8.481, 20.234], [0.198, 9.693, 18.349], [4.609, 1.598, 14.906], [10.221, 8.996, 16.782], [3.468, 7.97, 15.099], [1.928, 5.155, 16.718], [1.29, 6.75, 15.36], [6.436, 3.926, 17.314], [6.924, 6.649, 17.527], [0.512, 2.186, 15.109], [9.285, 7.271, 19.679], [10.168, 7.196, 16.845], [5.578, 1.145, 13.498]]}, "run_times": ["melt and quench of 2 cells with the learned potential PET-MAD, 64 runs (166 atoms): 2,081 to 5,269 s each on 4 vCPUs (AMD EPYC, Intel Xeon).", "r²SCAN relaxation, 128 runs (166 atoms): 111 to 739 s each on 16 vCPUs (AMD EPYC, Intel Xeon).", "HSE06 single point, 4 runs (166 atoms): 415 to 2,049 s each on 16 vCPUs (AMD EPYC, Intel Xeon)."]}